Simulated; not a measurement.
{"formula": "SrCaBi", "space_group": "P4/nmm", "property": "magnetic moments under pressure", "method": {"name": "r²SCAN+rVV10, from cells of slightly less and more volume with the shape and atoms relaxed, at 0 K", "program": "dft", "known_error": "In our tests of r²SCAN on three strongly magnetic metals, the net moment's fall with pressure was within 12% of the measured one in two of them, but three times too small in YFe₂, and in 29 crystals whose d ln m/d ln V was 1 or more, another meta-GGA found no magnetic order in half, and typically differed by a factor of two in the rest."}, "notes": ["The values leave out spin–orbit coupling."], "caution": "The crystal's structure or ground state is in some doubt; see the notes after the results.", "structure": {"origin_choice": 2, "cell": {"a": 4.879, "c": 8.927}, "sites": [["Sr", "2c", 0.25, 0.25, 0.3514], ["Ca", "2a", 0.75, 0.25, 0], ["Bi", "2c", 0.25, 0.25, 0.7398]], "relaxed_in": "r²SCAN+rVV10", "starting_structure": "a calculated one from the Alexandria database"}, "values": {"log_moment_slope_with_log_volume": -0.11, "hydrostatic_bulk_modulus_GPa": 31.7}, "ground_state": {"method": "r²SCAN+rVV10", "program": "dft", "energy_above_hull_meV_per_atom": 66, "magnetic_order": "ferromagnetic", "kind_of_order_is_decided_in_this_method": false}, "notes_on_the_results": {"notes": ["With 2% less and more volume (steps of 0.02 in ln V), and the shape and atoms relaxed, in the same magnetic order, the pressure changes by +0.66 and −0.61 GPa, which is a bulk modulus of 31.7 GPa. Each 1% of volume changes a by 0.36% and c by 0.28%.", "The integral of the spin density's size, which is 0.34 μB per atom, changes by +0.11% when squeezed and by −0.33% when stretched, so d ln m/d ln V is −0.11. The net moment changes by +0.002 and −0.004 μB per formula unit.", "The remaining notes are on the crystal's structure and ground state.", "The crystal lies 66 meV per atom above another structure of this formula, one from our own calculations in space group I4/mmm.", "The magnetic order is undecided, since the lowest states are too close to rank with confidence. DFT often gives a metal weak moments that the real one lacks, so this one's may not be real."]}, "run_times": {"this_property": ["r²SCAN+rVV10 relaxation in a fixed cell, 5 runs (6 atoms, 392 k-points, spin-polarised): from 15 s (1 step) to 24 s (2 steps) on 16 vCPUs (Intel Xeon), summing to 96 s."]}}